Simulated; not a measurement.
{"formula": "Li4FeIrO6", "space_group": "C2", "property": "refractive index and optical absorption", "method": {"name": "r²SCAN+U by independent particles, moved to HSE06's gap, without excitons, local fields, phonons or spin–orbit coupling", "program": "The DFT code (and the DFT code for the ground state's spin–orbit coupling)", "known_error": "We have no test on magnets, and in our tests on 54 other crystals with direct gaps over 1.2 eV, it missed the refractive index measured below the gap by 3% on average."}, "notes": ["Spin–orbit coupling, which is left out, may change the gap and this spectrum.", "The onsets share the error of HSE06's gap. In our tests on 44 magnetic insulators of 3d metals, HSE06 missed the measured gap, mostly an edge of absorption, by 0.7 eV on average, and was usually too wide.", "The remaining notes are on the crystal's structure and ground state.", "The magnetic orders were compared without spin–orbit coupling, which is strong on Ir, and can change which is lowest.", "r²SCAN+U can choose the wrong magnetic order, or give one to a crystal that really has none."], "caution": "Some of these results are doubtful; see the notes after them.", "values": {"refractive_index_at_long_wavelengths": 2.72, "electronic_permittivity": 7.54, "refractive_index_at_589_nm": 1.08, "refractive_index_at_589_nm_by_polarisation": {"along b": 0.13, "at 9° from a": 0.75, "nearly perpendicular to the ab plane": 2.37}, "birefringence_at_long_wavelengths": 0.897, "birefringence_at_589_nm": 2.242, "abbe_number": null, "onset_of_direct_absorption_at_1_per_μm_eV": 1.54, "onset_above_band_gap_eV": 0.05, "onset_of_direct_absorption_at_10_per_μm_eV": 1.55, "direct_absorption_at_589_nm_per_μm": 21, "efficiency_of_an_ideal_solar_cell_0.5_μm_thick_by_direct_absorption_percent": 30.0}, "structure": {"cell": {"a": 5.089, "b": 8.855, "c": 5.065, "beta": 109.37}, "sites": [["Li", "2a", 0, 0, 0], ["Li", "2a", 0, 0.3185, 0], ["Li", "2a", 0, 0.6658, 0], ["Li", "2b", 0, 0.1655, 0.5], ["Fe", "2b", 0, 0.8253, 0.5], ["Ir", "2b", 0, 0.4963, 0.5], ["O", "4c", 0.2304, 0.6606, 0.7384], ["O", "4c", 0.2405, 0.4895, 0.2737], ["O", "4c", 0.2487, 0.3373, 0.7336]], "relaxed_in": "r²SCAN+U (U = 2.5 eV on Fe)", "starting_structure": "a calculated one from the Open Quantum Materials Database"}, "ground_state": {"method": "r²SCAN+U", "program": "The DFT code, and the DFT code for spin–orbit coupling, in r²SCAN's locally collinear form", "energy_above_hull_meV_per_atom": 18, "magnetic_order": "antiferromagnetic"}, "notes_on_the_results": {"notes": ["Every transition is moved up by 1.25 eV, which makes the least direct gap 1.54 eV, as in HSE06. The band gap in HSE06 is 1.49 eV, and without phonons nothing is absorbed between the two.", "The transition across r²SCAN+U's least direct gap is weak: its Kane energy 2|p|²/m is 0.08 eV, as a mean over polarisations. No transition at that point up to 3.0 eV higher has a mean Kane energy of 1 eV. But absorption is strong just above that gap, so the transition across the least direct gap doesn't describe the edge.", "Some polarisation reaches 1 per μm at 1.54 eV, and at 1.65 eV all of them do, a spread of 0.11 eV. The first polarisation lies along b and the last nearly perpendicular to the ab plane, 90° apart.", "Up to 9 eV, the mean ε₂, smoothed by 0.1 eV, has 5 peaks, of which the lowest in energy and the most prominent are 18 at 1.7 eV, 3.8 at 2.9 eV, 3.9 at 3.9 eV and 6.6 at 7.6 eV.", "Light of 589 nm lies above the direct gap, so the index there is the real part of a complex one, which we haven't tested and which can change fast with the wavelength. The mean index rises by 0.8204 from 656 to 486 nm, for an Abbe number of 0.1, which doesn't count, since the crystal absorbs at or near those wavelengths.", "The mean indices, the absorption, its onsets and the efficiency are from n and k averaged over the three principal polarisations, whose permittivities are the eigenvalues of the complex tensor. The electronic permittivity is the mean of those eigenvalues in the static limit, and so needn't be the mean index squared. At 589 nm the three polarisations have indices of 0.13, 0.75 and 2.37, and coefficients 4πk/λ of 34, 15 and 14 per μm. The onsets that are given for single polarisations are for linear ones, which needn't be these. Where the polarisations differ much, a real film or powder can be far from their mean, depending on its grains' size and orientation. For the first polarisation, ε₁ is negative, and a flat face would reflect 87% of the light, so the coefficient says how fast light dies away inside the crystal, and not how much of a beam is absorbed. Strong transitions at lower photon energies push at least one polarisation's ε₁ near or below zero there. Local fields and those transitions' lifetimes would move and weaken that resonance, so the values at this wavelength are only rough.", "Sunlight (AM1.5G) offers 29.2 mA/cm² above the band gap of 1.49 eV, of which a film 500 nm thick on a mirror, with no reflection at its front, absorbs 27.3 by direct transitions. With only the radiative loss of a perfect absorber with that gap, a film's efficiency would be 30.0%. That is as uncertain as the absorption near the edge.", "The shift exceeds the gap that it corrects, so the strength of the absorption near the edge is uncertain. Where that absorption is strong, the index is uncertain too, even at long wavelengths. In a magnet one shift for all transitions is crude, and those within an ion's own shell, which colour many such crystals, are missing. If p, d or f levels of Ir form a band edge, spin–orbit coupling mixes them, which can brighten a weak or forbidden transition, though not one that parity forbids, and can shrink the spread between polarisations.", "HSE06 can hold up moments and open a false gap in a compound of a 4d or 5d metal that is really a metal, as many ruthenates and molybdates are.", "The remaining notes are on the crystal's structure and ground state.", "The crystal has moments on Ir, which has no U, and in our tests on such compounds so narrow a gap in r²SCAN+U was typically a seventh of HSE06's.", "That build's U acts on slightly different orbitals, and its runs started from the ground state's moments, but not from its filling of the orbitals. The two runs' gaps are 0.34 eV with the coupling and 0.28 eV without it. The gap with the coupling is given as it stands, so its difference from the ground state's own gap includes the change of PAW data. With the coupling, single spins ended up to 54° from their starting order and axis, so its changes include that.", "With spin–orbit coupling, Ir's spin density can point many ways within each atom, and r²SCAN has no unique form for that. The run with it takes the locally collinear form, which follows the spin's direction at each point. The gap and Ir's spin can depend strongly on that choice, and on the code. The projected form, which is the DFT code's default and takes only the spin along one axis, tends to give narrower gaps, and the multicollinear form wider ones. None is known to be the most accurate."]}, "run_times": {"this_property": ["HSE06 single point with band energies (24 atoms, 32 k-points, bands at 6 k-points, spin-polarised): 1.7 min on 16 vCPUs (Intel Xeon).", "r²SCAN+U single point with independent-particle optics (24 atoms, 432 k-points, 216-point k-mesh for the optics, 157 bands, k·p interpolation between the k-points, spin-polarised): 3.2 min on 16 vCPUs (Intel Xeon).", "r²SCAN+U single point with independent-particle optics (24 atoms, 432 k-points, 1 k-point for the optics, 47 empty bands, spin-polarised): 75 s on 16 vCPUs (AMD EPYC).", "Together these used 99 vCPU-minutes."]}}